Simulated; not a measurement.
{"material": "amorphous Ge₂₃Te₆₀Se₁₇", "family": "selector and phase-change alloys", "design": {"base": "Te", "second": "Ge", "second_percent": 23, "third": "Se", "third_percent": 17, "fourth": null, "fourth_percent": 0}, "nominal_atomic_percent": {"Ge": 23.0, "Se": 17.0, "Te": 60.0}, "method": "A learned potential (a NEP) cooled 6 melts of about 100 atoms (starting temperature 1200 K) at 0.7 K/ps, under 0.3 GPa, and another, PET-MAD, annealed them. r²SCAN+rVV10 then relaxed each glass's atoms and volume at 0 K. The melts were cooled under a load, which was chosen to bring six trial glasses near their measured densities. So fast a quench leaves more disorder than a real glass has, and the composition may really crystallise or unmix. VASP then calculated the cells in r²SCAN+rVV10 at one k-point, without spin. A cell counts as relaxed if no force is over 0.15 eV/Å. A learned potential proposes how the ions follow a strain or a field, and directions in which it slides are pinned. That can leave one cell's modulus a fifth too high. The moduli are Voigt's averages, an upper bound. Neighbours are counted within 0.4 Å of the sum of their covalent radii but not across four-membered rings, and their means are over the atoms. The mean bond length averages each kind of bond's median. The formation energy is from the elements' crystals and molecules, whose runs had their own cutoff and k-meshes, with no correction. The electrons' responses are plain r²SCAN's. The spectrum is of independent electrons on a finer mesh, with the empty bands raised by HSE06's shift. Tauc's line is fitted where α is 100,000 to 400,000 per cm. The index is at 1550 nm, from that spectrum alone. The index leaves out the defects' absorption, below the Tauc gap or under 0.25 eV in r²SCAN. A nearly gapless cell's index can be a fifth from the others'.", "check_against_measurements": {"summary": "Against measurements on chalcogenide films and glasses, this method's mean error, and its root-mean-square error in a change, were: density 3% low and 4% (32 cases, and 1 with no value); Young's modulus 14% low and 20% (32 cases); index 7% high and 11% (18 cases); dielectric constant κ 4% high and 24% (8 cases, and 2 with no value); Tauc gap 22% low and 29% (27 cases). Over amorphous materials of all sorts, they were 1% high and 2% for 50 bond lengths, and 1% high and 13% for 53 coordination numbers. Between like materials the Tauc gap did no better than predicting no change. There were too few cases to judge dielectric constant κ. No formation energy or thermal conductivity was compared.", "properties": {"density": {"bar": "met", "least_change_taken_as_resolved": "10%"}, "Young's modulus": {"bar": "missed, with an error in a change of 20%, against a bar of 13% and 44% for predicting no change", "least_change_taken_as_resolved": "22%"}, "refractive index": {"bar": "missed, with an error in a change of 11%, against a bar of 3.5% and 22% for predicting no change", "least_change_taken_as_resolved": "13%"}, "mean bond length": {"bar": "missed, with an error in a change of 2.7% among films, against a bar of 2% and 22% for predicting no change", "least_change_taken_as_resolved": "4%"}, "mean coordination number": {"bar": "missed, with an error in a change of 13% (15% among films), against a bar of 10% and 69% for predicting no change", "least_change_taken_as_resolved": "17%"}}, "failed": {"Tauc gap, between like materials": "an error in a change of 29%, against a bar of 9% and 24% for predicting no change"}}, "remarks": ["Tauc's line is fitted to the cells' mean r²SCAN spectrum of independent electrons, raised by that much, where α is 100,000 to 400,000 cm⁻¹."], "density_g_per_cm3": {"mean": 5.148, "standard_error": 0.024, "cells": 6}, "youngs_modulus_gpa": {"mean": 18.245, "standard_error": 0.521, "cells": 6}, "refractive_index": {"mean": 3.881, "standard_error": 0.08, "cells": 4}, "static_dielectric_constant": {"mean": 22.57, "standard_error": 0.994, "cells": 2}, "tauc_gap_ev": {"mean": 0.769, "standard_error": 0.028, "cells": 4}, "mean_coordination": {"mean": 2.543, "standard_error": 0.01, "cells": 6}, "mean_bond_length_angstrom": {"mean": 2.627, "standard_error": 0.003, "cells": 6}, "formation_energy_ev_per_atom": {"mean": 0.01, "standard_error": 0.002, "cells": 6}, "reuss_lower_bound_on_youngs_modulus_gpa": 15.858, "neighbours": {"Ge": {"Ge": {"number": 0.087, "median_distance_angstrom": 2.498}, "Se": {"number": 1.384, "median_distance_angstrom": 2.392}, "Te": {"number": 2.348, "median_distance_angstrom": 2.633}}, "Se": {"Ge": {"number": 1.873, "median_distance_angstrom": 2.392}, "Te": {"number": 0.157, "median_distance_angstrom": 2.563}}, "Te": {"Ge": {"number": 0.9, "median_distance_angstrom": 2.633}, "Se": {"number": 0.044, "median_distance_angstrom": 2.563}, "Te": {"number": 1.256, "median_distance_angstrom": 2.827}}}, "spectrum": {"note": "Near and below the gap it includes the defect states that so fast a quench leaves.", "photon_energy_ev": [0.3, 0.8, 1.3, 1.8, 2.3, 2.8, 3.3, 3.8], "epsilon_2": [0.0, 1.688, 5.481, 10.02, 12.909, 12.891, 11.291, 9.409]}, "notes_on_the_results": {"remarks": ["Cell 3 gave no response to a field. Its gap in r²SCAN is under 0.25 eV, which is too narrow for a finite field.", "Cell 4 gave no response to a field. The electrons didn't reach self-consistency.", "HSE06's highest filled and lowest empty levels at Γ, which may be a defect's, lie 0.98, 0.77, 0.36, 1.01 eV apart in the cells. It puts the six levels on each side of the gap 0.36 eV further apart, on average, than r²SCAN does.", "The cells' own indices are 3.920, 3.889, 4.079, 3.662, and those cells' mean density is 5.133 g/cm³.", "These cells' mean spectrum absorbs at the index's wavelength (α is about 20,000 cm⁻¹), so that figure is the real part."]}, "run_times": ["melt and quench on a learned NEP in LAMMPS, and an anneal on PET-MAD-S 1.6, 6 runs (100 atoms): 1,023 to 1,561 s each on 4 vCPUs (AMD EPYC).", "r²SCAN+rVV10 relaxation in VASP, 6 runs (100 atoms): 924 to 3,063 s each on 16 vCPUs (AMD EPYC, Intel Xeon).", "r²SCAN response to a field in VASP, 2 runs (100 atoms): 3,524 to 11,043 s each on 16 vCPUs (AMD EPYC).", "r²SCAN+rVV10 force constants in VASP, 2 runs (100 atoms): 782 to 824 s each on 16 vCPUs (AMD EPYC).", "r²SCAN+rVV10 elastic constants in VASP, 6 runs (100 atoms): 967 to 1,757 s each on 16 vCPUs (AMD EPYC, Intel Xeon).", "HSE06 levels in VASP, 4 runs (100 atoms): 238 to 324 s each on 16 vCPUs (AMD EPYC).", "r²SCAN optical spectrum in VASP, 4 runs (100 atoms): 603 to 1,152 s each on 16 vCPUs (AMD EPYC).", "r²SCAN response to a field in VASP, with no result, 2 runs: 134 to 8,214 s each on 16 vCPUs (AMD EPYC)."]}